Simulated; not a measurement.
{"guest": "Sb", "face": "TiN(100)", "about": "Sb in place of Ti, from the face inwards. That bears on whether it gathers at the face of a growing film of TiN, or is buried in it.", "method": "Plane-wave PAW DFT in VASP 6.6.1, with its usual datasets at 450 eV. rev-vdW-DF2 made the structures, from the proposals of the learned potential PET-MAD. RPBE, BEEF-vdW and r²SCAN+rVV10 are single points on those, with all lengths scaled to each one's own lattice. The face is an ideal one, in a small cell with no other defect, and energies are electronic unless they say otherwise. The slab is Ti48N48, 10.6 Å thick with its lowest 32 atoms held, in a cell of 0.72 nm² by 24.1 Å. Its k-mesh is 3×3 for structures and 4×4 shifted for energies, which are extrapolated from a Gaussian smearing of 0.2 eV, and have a dipole correction. The slab's runs have no spin, and each state was tested for a magnet from one start in rev-vdW-DF2. Against rev-vdW-DF2's, lengths are +1.1% in RPBE, +0.6% in BEEF-vdW, +0.0% in r²SCAN+rVV10. The guest is counted from SbH3 less 3/2 H2, in the gas, and the atom that it replaces from solid Ti, which needn't be in equilibrium with this compound.", "search": "One Ti atom was replaced in each of 3 of its planes. At each site, PET-MAD relaxed 32 starts up to 1.5 Å off the site, and DFT the lowest one or two that stayed within 2.4 Å of it and left the other atoms on theirs. Any structure in which whole planes of the film had slid was set aside, even if lower, since these values are for the unfaulted film. The guest may be lower between the atoms, on top of the face, or where a neighbour has filled the site, none of which is sought here, and nor is any barrier.", "known_errors": ["Our check against measurements, mostly quoted ones, had only lone atoms in pure metals, with no halogen and only two on a lattice site. It added the interstitials' zero-point energies. For the deepest H's energy against the enthalpy of solution in the bulk, in 14 cases (H), rev-vdW-DF2 was off by a mean 0.11 eV (24% of their mean size), and by 21% in the changes between them, which met our mark. The first figure is 42% in RPBE, 52% in BEEF-vdW and 23% in r²SCAN+rVV10. For the face's state against the deepest, beside the enthalpy of segregation, in 15 cases (C, S, Si and H), rev-vdW-DF2 was off by a mean 0.29 eV (23% of their mean size), and by 56% in the changes between them, which missed our mark. The first figure is 25% in RPBE, 25% in BEEF-vdW and 30% in r²SCAN+rVV10. Those on a lattice site were off by 0.70 eV (50%) and 0.75 eV (79%), against measurements that we had marked beforehand as weak.", "In random samples, the differences between a case's states and tops moved by a mean 0.01 eV (1% of their mean size) and at most 0.10 eV, in 174 cases, with two more k-points each way in rev-vdW-DF2. Lone atoms' formation energies then moved by a mean 0.01 eV (1% of their mean size) and at most 0.14 eV, in 171 cases. The Bader charges' grid wasn't tested.", "Our DFT code, a second code with its own datasets, differed on the energies between states and tops by a mean 0.02 eV (1% of their mean size) and at most 0.14 eV, in 122 cases, and in r²SCAN+rVV10 by a mean 0.02 eV (1% of their mean size) and at most 0.15 eV, in 122 cases. It didn't repeat the formation energies.", "On lattice sites, a larger slab moved those differences in rev-vdW-DF2 by a mean 0.11 eV (13% of their mean size) and at most 0.53 eV, in 18 cases, and the formation energies by a mean 0.09 eV (5% of their mean size) and at most 0.59 eV, in 20 cases.", "Between the atoms, a larger slab moved those differences in rev-vdW-DF2 by a mean 0.08 eV (4% of their mean size) and at most 0.37 eV, in 9 cases, and the formation energies by a mean 0.05 eV (4% of their mean size) and at most 0.20 eV, in 9 cases.", "With three times the starts, on the same potential, 1 of 119 states and 1 of 15 tops were new or over 0.05 eV lower."], "sites": [{"site_under_the_outermost_atoms_Å": 0.2, "the_guest_lies": "beside or over the vacancy, rather than in it", "formation_energy_eV": {"rev-vdW-DF2": 2.86, "RPBE": 3.18, "BEEF-vdW": 2.81, "r²SCAN+rVV10": 3.1, "range": "0.37 eV, 12% of their mean size", "signs": "agree"}, "energy_over_that_at_4.2_Å_eV": {"rev-vdW-DF2": -3.88, "RPBE": -3.62, "BEEF-vdW": -3.72, "r²SCAN+rVV10": -4.07, "range": "0.45 eV, 12% of their mean size", "signs": "agree"}, "in_rev-vdW-DF2": {"move_off_the_site_Å": 1.0, "height_over_the_clean_face's_outermost_atoms_Å": 0.83, "nearest_neighbours_Å": {"N": [2.28, 2.28, 2.28, 2.28]}, "bader_charge_e": 1.39, "largest_move_of_a_film_atom_Å": 0.08, "it_and_its_neighbours_Å": "Sb 0.00 0.00 0.83; N 2.12 0.00 0.00; N 0.00 2.12 0.00; N 0.00 -2.12 0.00; N -2.12 0.00 0.00"}}, {"site_under_the_outermost_atoms_Å": 2.2, "the_guest_lies": "in the site", "formation_energy_eV": {"rev-vdW-DF2": 7.02, "RPBE": 7.05, "BEEF-vdW": 6.8, "r²SCAN+rVV10": 7.47, "range": "0.67 eV, 9% of their mean size", "signs": "agree"}, "energy_over_that_at_4.2_Å_eV": {"signs": "agree"}, "in_rev-vdW-DF2": {"move_off_the_site_Å": 0.09, "height_over_the_clean_face's_outermost_atoms_Å": -2.11, "nearest_neighbours_Å": {"N": [2.16, 2.16, 2.16, 2.16, 2.19, 2.22]}, "bader_charge_e": 1.82, "largest_move_of_a_film_atom_Å": 0.13, "it_and_its_neighbours_Å": "Sb 0.00 0.00 -2.11; N 0.00 2.16 -2.09; N 2.16 0.00 -2.09; N -2.16 0.00 -2.09; N 0.00 -2.16 -2.09; N 0.00 0.00 0.09; N 0.00 0.00 -4.33"}}, {"site_under_the_outermost_atoms_Å": 4.2, "the_guest_lies": "in the site", "formation_energy_eV": {"rev-vdW-DF2": 6.74, "RPBE": 6.8, "BEEF-vdW": 6.53, "r²SCAN+rVV10": 7.17, "range": "0.64 eV, 9% of their mean size", "signs": "agree"}, "in_rev-vdW-DF2": {"move_off_the_site_Å": 0.0, "height_over_the_clean_face's_outermost_atoms_Å": -4.25, "nearest_neighbours_Å": {"N": [2.15, 2.15, 2.15, 2.15, 2.15, 2.23]}, "bader_charge_e": 1.92, "largest_move_of_a_film_atom_Å": 0.14, "it_and_its_neighbours_Å": "Sb 0.00 0.00 -4.25; N 0.00 0.00 -6.39; N 0.00 2.15 -4.26; N 2.15 0.00 -4.26; N -2.15 0.00 -4.26; N 0.00 -2.15 -4.26; N 0.00 0.00 -2.01"}}], "doubts": ["Some of these results are doubtful; see the notes after them."], "notes_on_the_results": {"doubts": ["The state at 2.2 Å may be a magnet, as its test with spin gave no usable energy."]}, "run_times": ["rev-vdW-DF2 single points on a crystal at several volumes in VASP, 2 runs (2 atoms): 486 to 539 s each on 16 vCPUs (AMD EPYC).", "RPBE single points on a crystal at several volumes in VASP, 2 runs (2 atoms): 38 to 63 s each on 16 vCPUs (AMD EPYC).", "BEEF-vdW single points on a crystal at several volumes in VASP, 2 runs (2 atoms): 399 to 542 s each on 16 vCPUs (AMD EPYC).", "r²SCAN+rVV10 single points on a crystal at several volumes in VASP, 2 runs (2 atoms): 128 to 160 s each on 16 vCPUs (AMD EPYC).", "a search with the learned potential PET-MAD, 4 runs (96 atoms): 50 to 82 s each on 16 vCPUs (AMD EPYC).", "rev-vdW-DF2 relaxation of a slab in VASP, with the learned potential PET-MAD choosing the steps, 6 runs (96 atoms): 2,068 to 4,215 s each on 16 vCPUs (AMD EPYC, Intel Xeon).", "rev-vdW-DF2 single point on a slab in VASP, with Bader's charges by critic2, 5 runs (96 atoms): 1,274 to 1,898 s each on 16 vCPUs (AMD EPYC).", "RPBE, BEEF-vdW and r²SCAN+rVV10 single points on a slab in VASP, 4 runs (96 atoms): 5,072 to 6,830 s each on 16 vCPUs (AMD EPYC, Intel Xeon).", "rev-vdW-DF2 test for spin in VASP, 4 runs (96 atoms): 5,898 to 17,734 s each on 16 vCPUs (AMD EPYC).", "rev-vdW-DF2 relaxation of a molecule, and its single points in four functionals, in VASP, 2 runs (2 to 4 atoms): 132 to 213 s each on 16 vCPUs (AMD EPYC)."]}